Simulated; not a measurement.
{"material": "amorphous SiO₂/largely crystalline HfO₂ with an oxide layer of 50% Bi and 50% Rb", "family": "dipole layers between amorphous silica and largely crystalline hafnia", "design": {"dopant": "Rb", "codopant": "Bi", "share": 50}, "added_cations_1e14_per_cm2": {"Bi": 3.63, "Rb": 3.63}, "method": "Learned potentials made this structure. NEP89 quenched the two films, and PET-MAD relaxed them, and then, with every mass set to 25 u, melted the middle of the stack at 5000 K, held it at 3200 K for 4.5 ps, cooled it to 1400 K in 9 ps and then to 100 K, and relaxed it. r²SCAN at 500 eV (PAW, Γ point, dipole correction) then relaxed it for up to 12 steps, towards 0.12 eV/Å. Atoms tagged 0 stayed where the potentials put them, and those tagged 2 moved as one body. The undoped stacks' and crystalline oxides' values were calculated beforehand in the DFT code, with the same PAW files. A threshold shift is the vacuum step of a blank, which is the same stack with a layer of HfO₂, less this stack's.", "check_against_measurements": "This method missed its check: for six elements, differences between mean shifts were 0.32 V off, where 0.25 was allowed and predicting no change gives 0.44. That supports a large change's direction, and not its size. The other quantities are unchecked. No measured shift was compared for Bi. No measured shift was compared for Rb.", "limits": "There is no silicon channel, gate metal or fixed charge, and the layer was put at the interface by hand. The potentials have no explicit long-range electrostatics. PET-MAD's energies favour large dipoles more than r²SCAN's do, so it probably exaggerates differences between layers. The slab's free faces can set its gap. The melt's height is fixed by an assumed volume for each oxide, which the added thickness mostly repeats.", "note": "This is one small glass. Its step scatters from glass to glass by 0.6 to 1.2 V, depending on the layer, so only the mean of many is a prediction. A state's shares are as the DFT code divides it among the atoms, and another division would give other shares.", "zero_of_the_shifts": "The blank only adds HfO₂ to HfO₂, which should shift nothing, yet its vacuum step lies 0.26 ± 0.05 V from that of the stack with no layer, for an unknown cause. So the zero of these shifts is unsure by about that much, and those from the blank were mostly more negative than the measured ones.", "threshold_shift_of_all_cells_V": {"mean": -1.422, "standard_error": 0.084, "cells": 125, "mean_from_the_stack_with_no_layer": -1.171}, "r2SCAN": {"vacuum_step_hafnia_less_silica_eV": 0.553, "slab_gap_eV": 3.747, "highest_filled_state_shares": {"Si": 0.0, "O": 0.95, "Hf": 0.05, "Bi": 0.0, "Rb": 0.0}, "lowest_empty_state_shares": {"Si": 0.02, "O": 0.44, "Hf": 0.06, "Bi": 0.45, "Rb": 0.03}, "threshold_shift_V": -2.858, "largest_force_left_eV_per_angstrom": 0.246, "dopants": {"Bi": {"effective_coordination_number": 3.51, "oxygen_bond_angstrom": 2.17, "share_of_its_oxygens_on_Si": 0.46, "share_of_its_oxygens_on_Hf": 0.54}, "Rb": {"effective_coordination_number": 5.88, "oxygen_bond_angstrom": 2.906, "share_of_its_oxygens_on_Si": 0.77, "share_of_its_oxygens_on_Hf": 0.23}}, "Si_O_Si_bridges": 44, "oxygens_on_one_Si": 8, "O_O_bonds": 0}, "structure_from_the_learned_potentials": {"cell_angstrom": [10.5, 10.5, 30.0], "elements": "Si O Si Si Si O O Si O O Si O O O O O Si O Si O O O O Si O Si Si O O O O Si O O O Si Si Si O O O Si Si Si Si O Si O O O O O O Si O O Si O O O O O O O O O Si O O Si O O Hf Hf O O O O Hf O Hf O O O O O O O Hf O O O O Hf Hf O O O Hf Hf O O Hf Hf O O O Hf O O O O O O O Hf Hf O Hf O O O O O O O O Hf O Hf O Hf Hf O O Hf O Hf O Hf O Hf Hf O Bi Bi Rb Rb Rb O O O Bi Rb O O O O O Bi", "tags": "0001010000011000011101010110001101000011101101101010110000110100111010112122212111221112112122221221222122112211222122111122111212112112212211111111111111111111", "positions_angstrom": [[4.517, 4.554, 6.474], [3.075, 4.313, 7.168], [4.161, 9.939, 6.492], [6.859, 7.48, 13.931], [8.043, 7.101, 6.557], [4.262, 0.422, 10.484], [4.951, 3.144, 5.818], [3.866, 0.668, 8.972], [1.1, 3.578, 8.834], [8.564, 9.489, 8.923], [5.426, 1.963, 6.835], [9.13, 9.038, 11.477], [8.948, 0.988, 10.847], [9.339, 2.092, 8.563], [1.422, 2.11, 6.727], [8.844, 5.83, 5.961], [1.598, 0.598, 7.308], [7.556, 6.26, 14.71], [3.612, 0.859, 13.517], [6.74, 10.029, 10.854], [9.036, 8.365, 6.619], [8.554, 2.579, 13.027], [6.899, 2.22, 7.4], [0.78, 7.214, 14.523], [2.257, 0.732, 8.786], [5.222, 6.874, 11.424], [8.319, 10.066, 10.483], [7.51, 6.721, 8.055], [4.508, 1.939, 8.189], [8.569, 0.456, 6.666], [3.593, 4.523, 14.417], [9.359, 8.945, 13.12], [5.689, 4.797, 7.581], [0.034, 6.262, 15.555], [2.621, 10.382, 6.272], [6.006, 6.187, 8.354], [9.541, 4.578, 6.676], [8.461, 1.982, 7.181], [2.085, 6.626, 13.769], [5.734, 6.234, 9.971], [7.901, 8.771, 13.779], [9.264, 9.726, 7.456], [1.71, 2.884, 12.692], [2.978, 5.365, 13.222], [1.624, 3.633, 7.282], [2.366, 10.303, 13.682], [1.097, 10.17, 14.731], [5.227, 0.574, 6.02], [6.559, 6.958, 12.362], [0.638, 4.596, 6.417], [0.568, 2.071, 11.851], [5.017, 7.252, 7.633], [10.262, 7.603, 13.251], [5.212, 9.948, 11.388], [9.304, 4.631, 8.31], [4.519, 5.859, 5.483], [5.155, 7.275, 6.006], [0.322, 10.137, 7.5], [10.225, 10.177, 13.729], [4.691, 8.416, 11.209], [6.736, 7.377, 5.622], [2.01, 4.421, 12.241], [4.384, 8.617, 5.585], [4.37, 9.854, 8.131], [1.109, 8.633, 15.27], [9.487, 3.578, 10.693], [9.422, 2.282, 11.785], [8.979, 3.137, 6.16], [4.091, 5.993, 12.142], [10.008, 3.449, 9.195], [3.069, 1.987, 12.461], [0.298, 3.445, 17.021], [3.831, 2.799, 22.996], [2.131, 6.384, 20.363], [9.074, 1.388, 22.511], [3.833, 1.427, 24.471], [2.084, 3.917, 22.694], [3.85, 0.025, 20.512], [0.332, 2.803, 22.992], [7.371, 2.513, 20.77], [5.635, 1.042, 20.339], [9.142, 4.83, 18.886], [5.58, 1.389, 22.51], [3.829, 6.687, 24.442], [2.196, 4.919, 18.823], [9.091, 10.063, 18.778], [7.367, 10.445, 20.615], [2.086, 9.174, 22.682], [5.576, 6.315, 20.403], [3.848, 2.518, 20.898], [7.332, 4.248, 24.515], [0.404, 5.26, 20.604], [3.828, 4.245, 24.517], [0.335, 8.057, 22.963], [5.58, 5.395, 24.08], [9.08, 3.914, 22.7], [0.305, 10.473, 20.664], [3.838, 9.483, 24.501], [9.084, 0.133, 24.088], [0.353, 8.994, 19.239], [5.58, 3.915, 22.704], [0.334, 4.247, 24.509], [7.334, 8.054, 22.967], [3.87, 3.736, 19.314], [0.331, 6.687, 24.434], [5.577, 6.642, 22.488], [2.21, 2.443, 18.875], [9.124, 6.288, 20.373], [5.589, 9.172, 22.685], [2.084, 6.647, 22.484], [5.536, 2.427, 18.856], [2.021, 7.709, 18.874], [7.329, 1.429, 24.472], [0.336, 9.485, 24.501], [0.334, 1.428, 24.462], [9.051, 1.035, 20.365], [3.836, 8.055, 22.964], [7.329, 6.687, 24.443], [7.274, 3.749, 19.054], [3.794, 7.782, 20.82], [9.255, 7.544, 18.788], [7.682, 3.792, 16.902], [9.076, 6.644, 22.485], [7.338, 9.484, 24.506], [7.324, 5.221, 20.536], [3.855, 5.213, 20.713], [1.994, 10.19, 18.822], [2.083, 5.395, 24.073], [5.522, 8.018, 14.609], [7.329, 2.801, 22.998], [0.313, 2.522, 20.753], [7.343, 8.9, 19.052], [9.081, 5.395, 24.075], [0.321, 7.784, 20.861], [7.369, 7.745, 20.753], [5.587, 0.133, 24.089], [2.088, 1.391, 22.509], [0.472, 3.789, 19.12], [9.084, 9.172, 22.683], [2.087, 0.133, 24.086], [5.694, 10.129, 18.796], [2.086, 1.081, 20.359], [3.766, 9.024, 19.029], [4.033, 8.811, 17.024], [8.665, 6.208, 16.65], [2.329, 2.749, 15.898], [6.029, 0.051, 15.949], [8.894, 6.22, 10.948], [1.425, 9.868, 11.105], [1.173, 2.879, 14.207], [5.529, 4.918, 18.782], [1.101, 0.788, 15.865], [5.178, 7.175, 16.617], [6.309, 3.727, 14.15], [8.999, 2.266, 18.722], [4.908, 0.057, 12.861], [5.461, 7.614, 18.923], [3.997, 1.534, 14.902], [7.19, 8.033, 17.072], [9.167, 2.292, 16.574]]}, "structure_after_r2SCAN": {"cell_angstrom": [10.5, 10.5, 30.0], "elements": "Si O Si Si Si O O Si O O Si O O O O O Si O Si O O O O Si O Si Si O O O O Si O O O Si Si Si O O O Si Si Si Si O Si O O O O O O Si O O Si O O O O O O O O O Si O O Si O O Hf Hf O O O O Hf O Hf O O O O O O O Hf O O O O Hf Hf O O O Hf Hf O O Hf Hf O O O Hf O O O O O O O Hf Hf O Hf O O O O O O O O Hf O Hf O Hf Hf O O Hf O Hf O Hf O Hf Hf O Bi Bi Rb Rb Rb O O O Bi Rb O O O O O Bi", "tags": "0001010000011000011101010110001101000011101101101010110000110100111010112122212111221112112122221221222122112211222122111122111212112112212211111111111111111111", "positions_angstrom": [[4.517, 4.554, 6.474], [3.075, 4.313, 7.168], [4.161, 9.939, 6.492], [6.954, 7.182, 13.897], [8.043, 7.101, 6.557], [4.33, 0.39, 10.462], [4.951, 3.144, 5.818], [3.866, 0.668, 8.972], [1.1, 3.578, 8.834], [8.564, 9.489, 8.923], [5.426, 1.963, 6.835], [9.152, 8.843, 11.47], [9.237, 0.794, 10.835], [9.339, 2.092, 8.563], [1.422, 2.11, 6.727], [8.844, 5.83, 5.961], [1.598, 0.598, 7.308], [7.649, 5.876, 14.536], [3.729, 0.626, 13.541], [6.855, 10.096, 10.859], [9.036, 8.365, 6.619], [8.775, 2.36, 13.013], [6.899, 2.22, 7.4], [0.866, 6.988, 14.524], [2.257, 0.732, 8.786], [5.312, 6.835, 11.372], [8.428, 9.951, 10.504], [7.51, 6.721, 8.055], [4.508, 1.939, 8.189], [8.569, 0.456, 6.666], [4.055, 4.6, 14.324], [9.425, 8.707, 13.092], [5.689, 4.797, 7.581], [0.059, 6.1, 15.567], [2.621, 10.382, 6.272], [6.006, 6.187, 8.354], [9.541, 4.578, 6.676], [8.461, 1.982, 7.181], [2.134, 6.362, 13.78], [5.728, 6.149, 9.937], [8.008, 8.481, 13.823], [9.264, 9.726, 7.456], [1.937, 2.737, 12.75], [3.2, 5.27, 13.183], [1.624, 3.633, 7.282], [2.468, 10.058, 13.536], [1.228, 9.88, 14.599], [5.227, 0.574, 6.02], [6.656, 6.826, 12.284], [0.638, 4.596, 6.417], [0.803, 1.934, 11.887], [5.017, 7.252, 7.633], [10.387, 7.409, 13.23], [5.324, 9.919, 11.335], [9.304, 4.631, 8.31], [4.519, 5.859, 5.483], [5.155, 7.275, 6.006], [0.322, 10.137, 7.5], [10.313, 9.936, 13.691], [4.855, 8.39, 11.087], [6.736, 7.377, 5.622], [2.27, 4.242, 12.245], [4.384, 8.617, 5.585], [4.37, 9.854, 8.131], [1.263, 8.396, 15.224], [9.627, 3.402, 10.722], [9.672, 2.073, 11.779], [8.979, 3.137, 6.16], [4.072, 6.07, 12.017], [10.008, 3.449, 9.195], [3.287, 1.838, 12.551], [0.284, 2.724, 16.928], [3.9, 1.702, 22.886], [2.17, 5.307, 20.259], [9.143, 0.291, 22.401], [3.902, 0.33, 24.361], [2.152, 2.82, 22.584], [3.886, -1.048, 20.421], [0.401, 1.705, 22.882], [7.454, 1.434, 20.613], [5.669, -0.01, 20.263], [9.121, 3.76, 18.814], [5.648, 0.291, 22.4], [3.898, 5.589, 24.332], [2.224, 3.87, 18.721], [9.15, 8.994, 18.708], [7.424, 9.394, 20.526], [2.155, 8.076, 22.572], [5.611, 5.27, 20.272], [3.888, 1.436, 20.781], [7.4, 3.15, 24.405], [0.431, 4.185, 20.51], [3.897, 3.147, 24.407], [0.403, 6.96, 22.853], [5.648, 4.298, 23.97], [9.149, 2.817, 22.59], [0.38, 9.391, 20.577], [3.906, 8.386, 24.391], [9.153, -0.965, 23.978], [0.423, 7.938, 19.139], [5.648, 2.818, 22.595], [0.402, 3.15, 24.399], [7.403, 6.956, 22.857], [3.9, 2.682, 19.222], [0.399, 5.59, 24.324], [5.646, 5.545, 22.378], [2.229, 1.402, 18.743], [9.144, 5.216, 20.272], [5.657, 8.074, 22.576], [2.152, 5.549, 22.374], [5.549, 1.355, 18.766], [2.084, 6.648, 18.784], [7.397, 0.332, 24.362], [0.404, 8.387, 24.391], [0.402, 0.331, 24.352], [9.14, -0.035, 20.271], [3.904, 6.957, 22.854], [7.397, 5.59, 24.333], [7.267, 2.705, 18.957], [3.879, 6.694, 20.69], [9.366, 6.438, 18.595], [7.592, 2.5, 16.885], [9.144, 5.546, 22.375], [7.407, 8.386, 24.396], [7.334, 4.165, 20.455], [3.903, 4.143, 20.609], [2.043, 9.14, 18.714], [2.152, 4.298, 23.963], [5.604, 7.611, 14.623], [7.398, 1.703, 22.888], [0.388, 1.439, 20.687], [7.367, 7.909, 18.998], [9.15, 4.297, 23.965], [0.354, 6.695, 20.734], [7.46, 6.678, 20.63], [5.655, -0.965, 23.98], [2.156, 0.293, 22.399], [0.462, 2.737, 19.073], [9.152, 8.075, 22.573], [2.156, -0.964, 23.977], [5.725, 9.09, 18.738], [2.134, 0.029, 20.247], [3.804, 7.962, 18.952], [4.03, 7.845, 16.944], [8.752, 5.579, 16.597], [2.307, 2.347, 16.05], [5.831, -0.502, 16.175], [9.111, 5.237, 12.411], [1.584, 9.357, 10.996], [1.395, 2.807, 14.255], [5.556, 3.864, 18.663], [1.251, 0.467, 15.756], [5.262, 6.351, 16.372], [6.316, 3.053, 14.29], [9.306, 1.198, 18.616], [5.042, -0.103, 12.852], [5.568, 6.57, 18.759], [4.057, 1.172, 14.986], [7.356, 7.21, 16.967], [9.273, 1.333, 16.49]]}, "run_times": ["melt and quench of 2 cells with the learned potential PET-MAD, 64 runs (160 atoms): 1,852 to 6,949 s each on 4 vCPUs (AMD EPYC, Intel Xeon).", "r²SCAN relaxation, 125 runs (160 atoms): 99 to 931 s each on 16 vCPUs (AMD EPYC, Intel Xeon).", "HSE06 single point, 3 runs (160 atoms): 389 to 431 s each on 16 vCPUs (AMD EPYC)."]}